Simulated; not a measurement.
{"formula": "Sr2Ni3PdSn4", "space_group": "P-4m2", "property": "plasma frequency and Fermi velocity", "method": {"name": "r²SCAN", "program": "The DFT code and BoltzTraP2 26.3.1", "known_error": "In our tests on 28 metals, its plasma frequencies missed the measured ones by 13% in the median and were mostly too high, most of all in the magnets Fe and FeSn, at 1.7 and 2.6 times the measured."}, "notes": ["BoltzTraP2 interpolated the bands from 252 irreducible k-points. The sums over the Fermi surface are at 300 K, without spin–orbit coupling. The plasma frequency is Drude's, unscreened. All electrons are taken to have one mean free path λ, which isn't calculated. Correlations that make electrons heavier are left out."], "structure": {"cell": {"a": 4.537, "c": 10.355}, "sites": [["Sr", "2g", 0, 0.5, 0.2453], ["Ni", "1a", 0, 0, 0], ["Ni", "2g", 0, 0.5, 0.6234], ["Pd", "1b", 0.5, 0.5, 0], ["Sn", "1c", 0.5, 0.5, 0.5], ["Sn", "1d", 0, 0, 0.5], ["Sn", "2g", 0, 0.5, 0.8724]], "relaxed_in": "r²SCAN", "starting_structure": "a calculated one from the Alexandria database"}, "values": {"plasma_frequency_eV": 4.4, "rms_fermi_velocity_1e5_m_per_s": 5.48, "resistivity_times_mean_free_path_1e-16_ohm_m2": 14.3, "lowest_plasma_frequency_eV": 3.22, "highest_plasma_frequency_eV": 4.88, "resistivity_times_mean_free_path_along_best_axis_1e-16_ohm_m2": 11.3, "resistivity_times_mean_free_path_along_worst_axis_1e-16_ohm_m2": 31.5}, "ground_state": {"method": "r²SCAN", "program": "dft", "energy_above_hull_meV_per_atom": 26, "magnetic_order": "none"}, "notes_on_the_results": {"notes": ["The plasma frequency is 4.88 eV in the ab plane and 3.22 along c, with a root mean square of 4.40. On their own k-mesh, these sums have 0.53 states per eV and atom at the Fermi level.", "The resistivity times λ is 11.3 × 10⁻¹⁶ Ω m² in the ab plane and 31.5 along c, with a harmonic mean of 14.3."]}, "run_times": {"this_property": ["r²SCAN single point with band energies (10 atoms, 216 k-points, bands at 50 k-points): 33 s on 4 vCPUs (AMD EPYC).", "r²SCAN single point with band energies, 4 runs (10 atoms, 216 k-points): from 19 s (bands at 105 k-points) to 48 s (bands at 320 k-points) on 16 vCPUs (AMD EPYC), summing to 2.0 min.", "BoltzTraP2, band interpolation and Boltzmann transport, 3 runs (10 atoms, 8 bands): from 5 s (50 irreducible k-points) to 10 s (252 irreducible k-points) on 4 vCPUs (AMD EPYC), summing to 21 s.", "Together these used 35 vCPU-minutes."]}}